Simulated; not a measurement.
{"formula": "Rb2SrCeO4", "space_group": "P2/m", "property": "elastic stiffness", "method": {"name": "r²SCAN, from the stresses under strains of about 1% with the atoms relaxed, at 0 K", "program": "dft", "known_error": "In our tests of r²SCAN on semiconductors and insulators without moments, the bulk modulus was typically 6% from the measured one (167 crystals), and the shear modulus 4%, mostly too high (57)."}, "notes": ["The constants are the independent ones, in Voigt's notation, with x along a and y in the plane of a and b.", "The first three moduli are a polycrystal's, as Hill's means of Reuss's and Voigt's bounds, and they give the sound speeds and the Debye temperature. The hydrostatic bulk modulus is a single crystal's, in the limit of zero pressure. The minimum conductivity is Cahill's estimate of what vibrations alone would carry in the same solid fully disordered, at high temperature, and isn't the crystal's.", "An elastically stable crystal can still have unstable vibrations.", "The remaining notes are on the crystal's structure and ground state.", "The gap in r²SCAN is typically 20 to 30% too narrow, by our tests."], "structure": {"cell": {"a": 6.315, "b": 3.662, "c": 6.833, "beta": 108.12}, "sites": [["Rb", "1a", 0, 0, 0], ["Rb", "1e", 0.5, 0.5, 0], ["Sr", "1f", 0, 0.5, 0.5], ["Ce", "1g", 0.5, 0, 0.5], ["O", "2m", 0.2646, 0, 0.6787], ["O", "2n", 0.2931, 0.5, 0.3172]], "relaxed_in": "r²SCAN", "starting_structure": "a calculated one from the Alexandria database"}, "values": {"bulk_modulus_GPa": 70.1, "shear_modulus_GPa": 37.7, "young_modulus_GPa": 95.9, "poisson_ratio": 0.27, "elastically_stable": true, "elastic_constants_GPa": {"C11": 144, "C12": 47.1, "C13": 31.8, "C22": 151, "C23": 34.9, "C33": 116, "C44": 28.9, "C55": 23.1, "C66": 48.0, "C15": -0.4, "C25": 4.4, "C35": -1.0, "C46": 1.4}, "density_g_per_cm3": 5.12, "hydrostatic_bulk_modulus_GPa": 69.2, "bulk_modulus_bounds_GPa": [69.2, 70.9], "shear_modulus_bounds_GPa": [35.7, 39.8], "universal_anisotropy_index": 0.6, "bulk_over_shear_modulus": 1.86, "young_moduli_along_x_y_z_GPa": [125, 129, 104], "linear_compressibilities_along_x_y_z_per_TPa": [4.29, 3.84, 6.31], "longitudinal_sound_speed_km_per_s": 4.85, "transverse_sound_speed_km_per_s": 2.72, "mean_sound_speed_km_per_s": 3.02, "debye_temperature_K": 339, "minimum_lattice_thermal_conductivity_W_per_m_K": 0.81}, "ground_state": {"method": "r²SCAN", "program": "dft", "energy_above_hull_meV_per_atom": 0, "magnetic_order": "none"}, "run_times": {"this_property": ["r²SCAN relaxation in a fixed cell for the elastic constants, 9 runs (8 atoms, 120 k-points): from 8 s (4 steps) to 17 s (3 steps) on 16 vCPUs (Intel Xeon), summing to 1.8 min."]}}